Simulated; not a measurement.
{"formula": "Rb4CmF10", "space_group": "P-1", "property": "refractive index and optical absorption", "method": {"name": "r²SCAN by independent particles, moved to HSE06's gap, without excitons, local fields, phonons or spin–orbit coupling", "program": "dft", "known_error": "We have no test on magnets, and in our tests on 54 other crystals with direct gaps over 1.2 eV, it missed the refractive index measured below the gap by 3% on average."}, "notes": ["The onsets share the error of HSE06's gap. We have no test on such magnets, and in our tests on four magnetic dioxides of actinides HSE06 missed the measured gap by 0.3 eV on average.", "Coordinates of k are in the reciprocal axes of the conventional cell.", "The remaining notes are on the crystal's structure and ground state.", "Nearly all the compounds of Cm from which the hull is built are copies of like elements' compounds, so a missing competing phase is likelier than usual.", "A partly filled 5f shell has several states in r²SCAN, and a calculation can end in one that is up to 0.1 eV per atom above the lowest, with another gap and another ranking of the magnetic orders. An order of the 5f electrons can distort a crystal far more here than it really does: in our tests it strained a cubic one by 3.5%.", "The ground state's moments on curium are the spins alone, without the orbital moments that spin–orbit coupling brings. The real moments on curium, and their order, may be quite different, or they may vanish.", "r²SCAN puts the filled 5f levels of curium too high and the empty ones too low, so the real gap may be much wider than r²SCAN's, as it was by 1.5 to 2 eV in our tests of three dioxides.", "r²SCAN can choose the wrong magnetic order, or give one to a crystal that really has none."], "caution": "Some of these results are doubtful; see the notes after them.", "structure": {"cell": {"a": 6.004, "b": 7.514, "c": 7.72, "alpha": 78.77, "beta": 67.35, "gamma": 67.36}, "sites": [["Rb", "2i", 0.2268, 0.3922, 0.1643], ["Rb", "2i", 0.3868, 0.8102, 0.4115], ["Cm", "1a", 0, 0, 0], ["F", "2i", 0.0462, 0.0832, 0.2418], ["F", "2i", 0.1323, 0.2407, 0.9078], ["F", "2i", 0.1666, 0.4961, 0.5039], ["F", "2i", 0.2901, 0.7578, 0.0942], ["F", "2i", 0.3695, 0.9136, 0.7609]], "relaxed_in": "r²SCAN", "starting_structure": "a guess, made by putting other elements into another crystal's structure, with its cell estimated from like compounds, by learned potentials and a fit to DFT's volumes"}, "values": {"refractive_index_at_long_wavelengths": 1.68, "electronic_permittivity": 2.84, "refractive_index_at_589_nm": 1.63, "refractive_index_at_589_nm_by_polarisation": {"at 26° from c": 1.38, "at 51° from a": 1.47, "at 33° from b": 2.01}, "birefringence_at_long_wavelengths": 0.114, "birefringence_at_589_nm": 0.636, "abbe_number": null, "onset_of_direct_absorption_at_1_per_μm_eV": 1.24, "onset_above_band_gap_eV": 0.02, "onset_of_direct_absorption_at_10_per_μm_eV": 1.8, "direct_absorption_at_589_nm_per_μm": 5.1, "efficiency_of_an_ideal_solar_cell_0.5_μm_thick_by_direct_absorption_percent": 24.9}, "ground_state": {"method": "r²SCAN", "program": "dft", "energy_above_hull_meV_per_atom": 21, "magnetic_order": "ferrimagnetic", "kind_of_order_is_decided_in_this_method": false}, "notes_on_the_results": {"notes": ["Every transition is moved up by 0.95 eV, which makes the least direct gap 1.24 eV, as in HSE06. The band gap in HSE06 is 1.21 eV, and without phonons nothing is absorbed between the two.", "The transition across r²SCAN's least direct gap, at a point near k = (0.24, 0.41, 0.02), is forbidden or nearly so: its Kane energy 2|p|²/m is under 0.01 eV. No transition at that point up to 3.0 eV higher has a mean Kane energy of 1 eV.", "The polarisations' onsets lie close together: their spread, from where one reaches 1 per μm to where all do, is 0.04 eV.", "Up to 8 eV, the mean ε₂, smoothed by 0.1 eV, has 8 peaks, of which the lowest in energy and the most prominent are 0.81 at 1.3 eV, 1.4 at 1.8 eV, 4.5 at 4.3 eV and 1.1 at 6.9 eV.", "Light of 589 nm lies above the direct gap, so the index there is the real part of a complex one, which we haven't tested and which can change fast with the wavelength. The mean index rises by 0.3885 from 656 to 486 nm, for an Abbe number of 1.6, which doesn't count, since the crystal absorbs at or near those wavelengths.", "The mean indices, the absorption, its onsets and the efficiency are from n and k averaged over the three principal polarisations, whose permittivities are the eigenvalues of the complex tensor. The electronic permittivity is the mean of those eigenvalues in the static limit, and so needn't be the mean index squared. At 589 nm the three polarisations have indices of 1.38, 1.52 and 1.99, and coefficients 4πk/λ of 0.56, 1.1 and 14 per μm. The principal polarisations aren't all linear here, so their indices differ from those of linear ones, which give the birefringence. Where the polarisations differ much, a real film or powder can be far from their mean, depending on its grains' size and orientation.", "Sunlight (AM1.5G) offers 39.4 mA/cm² above the band gap of 1.21 eV, of which a film 500 nm thick on a mirror, with no reflection at its front, absorbs 29.7. With only the radiative loss of a perfect absorber with that gap, a film's efficiency would be 24.9%. That is as uncertain as the absorption near the edge.", "The shift exceeds the gap that it corrects, so the strength of the absorption near the edge is uncertain. Where that absorption is strong, the index is uncertain too, even at long wavelengths. In a magnet one shift for all transitions is crude, and those within an ion's own shell, which colour many such crystals, are missing. If p, d or f levels of Cm form a band edge, spin–orbit coupling mixes them, which can brighten a weak or forbidden transition, though not one that parity forbids. r²SCAN misplaces the f levels of Cm, so the transitions from or to them are unreliable.", "The remaining notes are on the crystal's structure and ground state.", "The crystal's relaxation began in space group I4/m with 15 atoms in the primitive cell, and didn't keep that symmetry.", "The magnetic order is undecided, since the lowest states are too close to rank with confidence."]}, "run_times": {"this_property": ["HSE06 single point with band energies (15 atoms, 36 k-points, bands at 9 k-points, spin-polarised): 21 min on 16 vCPUs (Intel Xeon).", "PBEsol+U single point (15 atoms, 12 k-points, spin-polarised): 37 s on 4 vCPUs (Intel Xeon).", "PBEsol+U single point (15 atoms, 12 k-points, spin-polarised): 6 s on 16 vCPUs (Intel Xeon).", "PBEsol+U search for the lowest filling of the orbitals (15 atoms, 12 k-points, spin-polarised, light settings): 23 s on 4 vCPUs (Intel Xeon).", "HSE06 single point (15 atoms, 36 k-points, spin-polarised): 11 min on 16 vCPUs (Intel Xeon).", "r²SCAN single point with independent-particle optics, 2 runs (15 atoms, 128 k-points, spin-polarised): 5.3 min (1 k-point for the optics, 31 empty bands) and 48 min (70 empty bands, k·p interpolation between the k-points) on 4 vCPUs (Intel Xeon).", "Together these used 12 vCPU-hours."]}}